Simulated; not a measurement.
{"material": "amorphous Al₀.₉Ge₀.₁O₁.₅₅ on Ge", "family": "amorphous insulators on silicon, germanium and other cubic channels", "design": {"channel": "Ge", "host": "Al", "guest": "Ge", "share": 0.1, "nitrogen": 0}, "what": "one periodic stack of amorphous Al₀.₉Ge₀.₁O₁.₅₅ and Ge(001), with two interfaces", "formula": "Al54Ge94O109", "method": "A stack is periodic, with two abrupt interfaces on Ge(001), and has no native oxide, interlayer, hydrogen or fixed charge. The insulator has just enough extra anions to take the electrons of the faces' cut bonds. The insulator was melted and quenched between the faces by the learned potential PET-MAD, with every mass set to 25 u, under restraints that keep the channel whole, its back bonds free of anions, the anions apart and the film unpolarised. Then r²SCAN relaxed it for up to about eight steps at one k-point, with the channel's inner planes held, and lined up the two sides by the potentials at their atoms. The insulator's edges are medians over 6 cells of the glass alone, which PET-MAD quenched and r²SCAN relaxed. They are from PBE0 with 1/ε∞ of exact exchange, in one snapshot of PET-MAD's zero-point and 300 K vibrations. The channel's edges are HSE06's at r²SCAN's lattice, with the valence edge raised as spin–orbit coupling raises r²SCAN's. The code is our DFT code, but for the channel's lattice and spin–orbit shift and the glass's ε∞, which are VASP's.", "check_against_measurements": {"summary": "This method failed its check, against internal photoemission from one group on 12 channels and photoemission from seven groups on silicon. Between channels, a change in the insulator's conduction edge over the channel's valence edge was 0.68 eV off (root mean square), where 0.5 was allowed and predicting no change gives 0.70. A change of insulator was 0.69 eV off for electrons, against 0.64, and 0.87 for holes, against 0.92. Without silica, both were about twice as far off as predicting no change. Against internal photoemission, the conduction edges of insulators other than silica lay 0.5 eV too low on silicon, on average, and 0.5 eV too high on germanium. Barriers for holes were 0.7 eV too high on average, and Al₂O₃'s and HfO₂'s on silicon 0.9 to 2.3 eV too high. Nine of the alloy channels weren't compared, SiGe among them. The channel's gap, which the barrier for electrons subtracts, is unchecked, as are the density, the permittivity and the bonds.", "properties": {}}, "caveats": ["The potential feels no long-range field, and it sets where the ions near the interface end up, and so the interface's dipole. Melting eight pairs again in r²SCAN moved their mean barriers by up to 0.7 eV, and the standard errors leave that out.", "A stack has a gap if r²SCAN gives it over 0.3 eV at its one k-point. The others are averaged in, and the mean is unsound if they are the majority.", "By our own rule, a cell is partly crystallised if its cations' strongest Bragg peak is over half a perfect crystal's. Glassy ones have 0.15 to 0.4 of it, and some lie between.", "The hybrid's gaps of these glasses can miss those of real films by about 2 eV either way. Silica's is 9.9 eV against a measured 8.9 (Afanas'ev and Stesmans, 2000)."], "against_photoemission": "This very pair wasn't compared. In the check's Al₂O₃ on Ge, the insulator's conduction edge over the channel's valence edge is 0.58 eV above one group's measured value, and the barrier for holes is 0.48 eV above what follows from that group's gap of the insulator. This design may miss by another amount.", "this_stack": {"electron_barrier_ev": 2.199, "hole_barrier_ev": 4.193, "r2scan_gap_at_one_k_point_ev": 0.919}, "mean_of_all_stacks": {"electron_barrier_ev": 2.369, "hole_barrier_ev": 4.023, "percent_with_a_gap": 90.0}, "partly_crystallised": false, "strongest_bragg_peak_of_the_cations": 0.168, "mean_atom_of_the_channel_faces": {"bonds_to_insulator_anions": 2.062, "bonds_to_insulator_cations": 0.0, "bonds_along_the_face": 0.0, "share_with_under_four_bonds": 0.0}, "largest_force_left_ev_angstrom": 0.041, "quench_ps": 13.8, "structure_from_learned_potential": {"lattice_angstrom": [[11.361, 0.0, 0.0], [0.0, 11.361, 0.0], [0.0, 0.0, 31.467]], "sites_fractional": [["Ge", 0.0238, 0.9727, 0.4655], ["Ge", 0.2513, 0.2531, 0.4547], ["Ge", 0.0291, 0.5113, 0.4482], ["Ge", 0.2526, 0.7221, 0.4541], ["Ge", 0.5038, 0.9808, 0.4493], ["Ge", 0.7436, 0.2453, 0.4483], ["Ge", 0.5371, 0.5043, 0.4436], ["Ge", 0.7497, 0.7258, 0.4465], ["Ge", 0.1358, 0.3718, 0.4047], ["Ge", 0.3822, 0.1265, 0.4104], ["Ge", 0.1487, 0.8737, 0.41], ["Ge", 0.3836, 0.6182, 0.4061], ["Ge", 0.641, 0.3707, 0.3987], ["Ge", 0.8947, 0.1149, 0.4153], ["Ge", 0.6398, 0.8753, 0.4047], ["Ge", 0.8946, 0.6251, 0.4038], ["Ge", 0.0026, 0.2465, 0.3641], ["Ge", 0.2584, 0.0061, 0.3629], ["Ge", 0.0102, 0.7607, 0.3622], ["Ge", 0.254, 0.5008, 0.3608], ["Ge", 0.4998, 0.2482, 0.3613], ["Ge", 0.7616, 0.0071, 0.3633], ["Ge", 0.5046, 0.7516, 0.3621], ["Ge", 0.7612, 0.5074, 0.3592], ["Ge", 0.125, 0.125, 0.3159], ["Ge", 0.375, 0.375, 0.3159], ["Ge", 0.125, 0.625, 0.3159], ["Ge", 0.375, 0.875, 0.3159], ["Ge", 0.625, 0.125, 0.3159], ["Ge", 0.875, 0.375, 0.3159], ["Ge", 0.625, 0.625, 0.3159], ["Ge", 0.875, 0.875, 0.3159], ["Ge", 0.0, 0.0, 0.2708], ["Ge", 0.25, 0.25, 0.2708], ["Ge", 0.0, 0.5, 0.2708], ["Ge", 0.25, 0.75, 0.2708], ["Ge", 0.5, 0.0, 0.2708], ["Ge", 0.75, 0.25, 0.2708], ["Ge", 0.5, 0.5, 0.2708], ["Ge", 0.75, 0.75, 0.2708], ["Ge", 0.125, 0.375, 0.2256], ["Ge", 0.375, 0.125, 0.2256], ["Ge", 0.125, 0.875, 0.2256], ["Ge", 0.375, 0.625, 0.2256], ["Ge", 0.625, 0.375, 0.2256], ["Ge", 0.875, 0.125, 0.2256], ["Ge", 0.625, 0.875, 0.2256], ["Ge", 0.875, 0.625, 0.2256], ["Ge", 0.0, 0.25, 0.1805], ["Ge", 0.25, 0.0, 0.1805], ["Ge", 0.0, 0.75, 0.1805], ["Ge", 0.25, 0.5, 0.1805], ["Ge", 0.5, 0.25, 0.1805], ["Ge", 0.75, 0.0, 0.1805], ["Ge", 0.5, 0.75, 0.1805], ["Ge", 0.75, 0.5, 0.1805], ["Ge", 0.125, 0.125, 0.1354], ["Ge", 0.375, 0.375, 0.1354], ["Ge", 0.125, 0.625, 0.1354], ["Ge", 0.375, 0.875, 0.1354], ["Ge", 0.625, 0.125, 0.1354], ["Ge", 0.875, 0.375, 0.1354], ["Ge", 0.625, 0.625, 0.1354], ["Ge", 0.875, 0.875, 0.1354], ["Ge", 0.9983, 0.9997, 0.0894], ["Ge", 0.2577, 0.2496, 0.0904], ["Ge", 0.9991, 0.4988, 0.0903], ["Ge", 0.2582, 0.7481, 0.089], ["Ge", 0.4965, 0.0019, 0.0879], ["Ge", 0.7551, 0.2476, 0.0886], ["Ge", 0.4982, 0.4998, 0.0875], ["Ge", 0.7502, 0.7518, 0.0897], ["Ge", 0.1299, 0.3734, 0.0485], ["Ge", 0.381, 0.1363, 0.0408], ["Ge", 0.1386, 0.885, 0.0477], ["Ge", 0.3758, 0.6242, 0.0387], ["Ge", 0.6295, 0.3733, 0.0441], ["Ge", 0.8775, 0.1213, 0.0411], ["Ge", 0.6249, 0.8754, 0.0446], ["Ge", 0.8825, 0.6319, 0.0453], ["Ge", 0.0228, 0.242, 0.0021], ["Ge", 0.2297, 0.033, 0.9989], ["Ge", 0.0366, 0.7389, 0.0056], ["Ge", 0.2205, 0.5129, 0.9987], ["Ge", 0.5364, 0.2325, 0.994], ["Ge", 0.7319, 0.0092, 0.9969], ["Ge", 0.5203, 0.7417, 0.9953], ["Ge", 0.7369, 0.5228, 0.0022], ["O", 0.0515, 0.0285, 0.6097], ["Al", 0.535, 0.3013, 0.8909], ["Al", 0.8062, 0.3612, 0.785], ["Al", 0.3612, 0.8148, 0.8179], ["O", 0.631, 0.1162, 0.9787], ["O", 0.2498, 0.9395, 0.6411], ["Al", 0.873, 0.3865, 0.9287], ["O", 0.6448, 0.788, 0.6504], ["O", 0.6134, 0.103, 0.6205], ["Al", 0.3097, 0.8662, 0.5975], ["O", 0.9272, 0.8326, 0.5687], ["O", 0.0421, 0.0193, 0.5239], ["Al", 0.7496, 0.5125, 0.6], ["Al", 0.0963, 0.172, 0.5342], ["O", 0.1051, 0.7336, 0.8848], ["O", 0.5303, 0.7205, 0.5301], ["O", 0.2004, 0.1447, 0.673], ["Al", 0.6065, 0.5519, 0.9243], ["O", 0.4626, 0.9182, 0.7019], ["Ge", 0.0532, 0.9202, 0.5694], ["O", 0.1493, 0.4019, 0.6392], ["O", 0.4505, 0.555, 0.9308], ["O", 0.2332, 0.7322, 0.806], ["Ge", 0.6257, 0.1674, 0.6731], ["O", 0.4645, 0.7919, 0.7785], ["Al", 0.9859, 0.4405, 0.8325], ["Al", 0.3496, 0.9352, 0.9086], ["Ge", 0.3399, 0.4742, 0.9087], ["Al", 0.6292, 0.3726, 0.5382], ["Al", 0.9629, 0.9849, 0.6532], ["O", 0.5139, 0.1496, 0.7084], ["O", 0.3495, 0.5401, 0.5472], ["O", 0.7516, 0.4798, 0.947], ["O", 0.4861, 0.9855, 0.8911], ["O", 0.5508, 0.9779, 0.5047], ["O", 0.6066, 0.4433, 0.8809], ["Al", 0.6912, 0.6601, 0.6826], ["O", 0.1201, 0.353, 0.8274], ["O", 0.757, 0.1112, 0.5506], ["O", 0.5302, 0.5806, 0.798], ["Ge", 0.0956, 0.8896, 0.8709], ["O", 0.8186, 0.2649, 0.7444], ["O", 0.623, 0.6667, 0.8832], ["O", 0.1552, 0.4481, 0.5453], ["Al", 0.7465, 0.7617, 0.8546], ["O", 0.0357, 0.591, 0.8325], ["Al", 0.5205, 0.9247, 0.7538], ["O", 0.8354, 0.8479, 0.8197], ["Al", 0.5682, 0.6898, 0.7564], ["Al", 0.3468, 0.3991, 0.7332], ["O", 0.3897, 0.9275, 0.5586], ["Al", 0.5338, 0.8162, 0.8919], ["O", 0.5511, 0.2327, 0.5496], ["O", 0.1239, 0.1375, 0.9778], ["O", 0.9855, 0.0879, 0.6934], ["Al", 0.1818, 0.8578, 0.6836], ["O", 0.1646, 0.9485, 0.7285], ["Al", 0.9713, 0.6369, 0.8829], ["O", 0.2869, 0.9401, 0.7978], ["O", 0.8633, 0.009, 0.7649], ["O", 0.512, 0.3036, 0.9462], ["O", 0.6577, 0.8436, 0.7513], ["O", 0.0359, 0.632, 0.5369], ["O", 0.3823, 0.132, 0.6313], ["O", 0.1001, 0.7423, 0.7387], ["O", 0.5372, 0.4587, 0.4989], ["O", 0.3294, 0.3206, 0.4958], ["O", 0.9563, 0.9403, 0.8875], ["O", 0.7615, 0.1167, 0.6885], ["Al", 0.8493, 0.1943, 0.8627], ["O", 0.704, 0.6087, 0.7375], ["Al", 0.9035, 0.9886, 0.8306], ["Al", 0.3158, 0.6419, 0.6382], ["Al", 0.0972, 0.1982, 0.8141], ["O", 0.8266, 0.2531, 0.9113], ["O", 0.9038, 0.4824, 0.7792], ["Al", 0.677, 0.7525, 0.5458], ["Al", 0.6178, 0.1141, 0.5185], ["O", 0.4056, 0.7599, 0.6232], ["O", 0.5258, 0.6733, 0.701], ["O", 0.386, 0.7963, 0.8723], ["O", 0.1366, 0.1758, 0.4799], ["Al", 0.4957, 0.57, 0.538], ["O", 0.7668, 0.932, 0.9506], ["Al", 0.8295, 0.2543, 0.5473], ["Al", 0.1966, 0.6165, 0.5446], ["O", 0.6277, 0.6265, 0.9784], ["O", 0.2401, 0.5014, 0.7337], ["O", 0.2417, 0.439, 0.9493], ["Al", 0.9654, 0.7278, 0.6971], ["Al", 0.2837, 0.3425, 0.8322], ["Al", 0.6372, 0.5432, 0.8386], ["O", 0.2658, 0.5234, 0.8617], ["Ge", 0.8772, 0.1322, 0.7305], ["O", 0.7566, 0.3635, 0.5768], ["O", 0.0562, 0.9068, 0.816], ["O", 0.7819, 0.7308, 0.504], ["O", 0.3954, 0.5075, 0.6474], ["Al", 0.0012, 0.4643, 0.5437], ["O", 0.9915, 0.8171, 0.9618], ["Al", 0.1438, 0.1038, 0.7225], ["Al", 0.8838, 0.8613, 0.9282], ["O", 0.8536, 0.7318, 0.8962], ["Al", 0.5421, 0.4518, 0.6678], ["O", 0.6323, 0.1447, 0.4638], ["O", 0.1525, 0.5983, 0.4652], ["Al", 0.3477, 0.0824, 0.7927], ["Al", 0.8283, 0.6139, 0.7713], ["Al", 0.5294, 0.4353, 0.7774], ["Al", 0.5981, 0.04, 0.8522], ["Al", 0.0662, 0.5312, 0.629], ["Ge", 0.2964, 0.3802, 0.639], ["Al", 0.7791, 0.7971, 0.6198], ["O", 0.3077, 0.9552, 0.9613], ["O", 0.7451, 0.3086, 0.502], ["O", 0.3676, 0.3326, 0.5915], ["O", 0.6341, 0.6235, 0.4519], ["O", 0.7558, 0.6665, 0.5839], ["O", 0.2553, 0.7148, 0.6825], ["O", 0.2578, 0.1845, 0.8226], ["Al", 0.1786, 0.6403, 0.8445], ["Al", 0.3629, 0.1494, 0.6894], ["Al", 0.8032, 0.8654, 0.766], ["O", 0.1736, 0.8296, 0.572], ["O", 0.9393, 0.4979, 0.597], ["Al", 0.2221, 0.0934, 0.6213], ["O", 0.6657, 0.4086, 0.7993], ["Al", 0.1576, 0.8559, 0.776], ["O", 0.6388, 0.8739, 0.8562], ["O", 0.7602, 0.6314, 0.8219], ["O", 0.3995, 0.8643, 0.4618], ["Al", 0.5005, 0.8023, 0.6689], ["O", 0.5745, 0.1916, 0.8583], ["O", 0.3406, 0.312, 0.6866], ["O", 0.3021, 0.1339, 0.742], ["O", 0.979, 0.2721, 0.5452], ["O", 0.3799, 0.3451, 0.8785], ["O", 0.3852, 0.3716, 0.7878], ["O", 0.0453, 0.5957, 0.6803], ["O", 0.0283, 0.8493, 0.6681], ["O", 0.9427, 0.4844, 0.8907], ["O", 0.1923, 0.614, 0.6052], ["O", 0.0564, 0.1733, 0.7611], ["O", 0.499, 0.8058, 0.9463], ["Al", 0.4885, 0.2143, 0.6028], ["O", 0.6748, 0.524, 0.6522], ["O", 0.2035, 0.1642, 0.5722], ["O", 0.5032, 0.4335, 0.7225], ["Al", 0.7241, 0.0171, 0.5955], ["O", 0.9857, 0.1253, 0.8424], ["O", 0.8386, 0.7079, 0.6638], ["Al", 0.168, 0.6205, 0.7161], ["O", 0.1212, 0.6247, 0.9813], ["O", 0.6899, 0.8806, 0.5745], ["O", 0.8262, 0.9524, 0.6311], ["Al", 0.2975, 0.3897, 0.5432], ["O", 0.7678, 0.069, 0.8459], ["O", 0.8787, 0.3217, 0.8312], ["O", 0.9456, 0.4595, 0.4911], ["O", 0.9642, 0.358, 0.9721], ["O", 0.8828, 0.7431, 0.746], ["Al", 0.9349, 0.7412, 0.523], ["O", 0.5666, 0.3053, 0.6453], ["O", 0.216, 0.9682, 0.8836], ["O", 0.5981, 0.5009, 0.5712], ["O", 0.5017, 0.0315, 0.7959], ["O", 0.9753, 0.8299, 0.4797], ["Al", 0.4199, 0.8372, 0.5168], ["O", 0.2861, 0.7299, 0.5103]]}, "structure_after_r2scan": {"lattice_angstrom": [[11.361, 0.0, 0.0], [0.0, 11.361, 0.0], [0.0, 0.0, 31.467]], "sites_fractional": [["Ge", 0.0028, 0.9718, 0.4632], ["Ge", 0.2373, 0.2454, 0.4537], ["Ge", 0.0241, 0.5104, 0.4496], ["Ge", 0.2481, 0.726, 0.4548], ["Ge", 0.4908, 0.9751, 0.4474], ["Ge", 0.7273, 0.2392, 0.4487], ["Ge", 0.5273, 0.5028, 0.4412], ["Ge", 0.7374, 0.7221, 0.4455], ["Ge", 0.1295, 0.3723, 0.4051], ["Ge", 0.3721, 0.1227, 0.4101], ["Ge", 0.1374, 0.8733, 0.4116], ["Ge", 0.3736, 0.6169, 0.4061], ["Ge", 0.6349, 0.3684, 0.3984], ["Ge", 0.8837, 0.1158, 0.4155], ["Ge", 0.6327, 0.8734, 0.4043], ["Ge", 0.8905, 0.6256, 0.4053], ["Ge", 0.9986, 0.2451, 0.3637], ["Ge", 0.2518, 0.0002, 0.3623], ["Ge", 0.0062, 0.7589, 0.3619], ["Ge", 0.2492, 0.498, 0.3599], ["Ge", 0.4946, 0.2441, 0.3609], ["Ge", 0.7563, 0.0047, 0.3626], ["Ge", 0.4996, 0.7475, 0.3616], ["Ge", 0.7594, 0.5052, 0.3595], ["Ge", 0.125, 0.125, 0.3159], ["Ge", 0.375, 0.375, 0.3159], ["Ge", 0.125, 0.625, 0.3159], ["Ge", 0.375, 0.875, 0.3159], ["Ge", 0.625, 0.125, 0.3159], ["Ge", 0.875, 0.375, 0.3159], ["Ge", 0.625, 0.625, 0.3159], ["Ge", 0.875, 0.875, 0.3159], ["Ge", 0.0, 0.0, 0.2708], ["Ge", 0.25, 0.25, 0.2708], ["Ge", 0.0, 0.5, 0.2708], ["Ge", 0.25, 0.75, 0.2708], ["Ge", 0.5, 0.0, 0.2708], ["Ge", 0.75, 0.25, 0.2708], ["Ge", 0.5, 0.5, 0.2708], ["Ge", 0.75, 0.75, 0.2708], ["Ge", 0.125, 0.375, 0.2256], ["Ge", 0.375, 0.125, 0.2256], ["Ge", 0.125, 0.875, 0.2256], ["Ge", 0.375, 0.625, 0.2256], ["Ge", 0.625, 0.375, 0.2256], ["Ge", 0.875, 0.125, 0.2256], ["Ge", 0.625, 0.875, 0.2256], ["Ge", 0.875, 0.625, 0.2256], ["Ge", 0.0, 0.25, 0.1805], ["Ge", 0.25, 0.0, 0.1805], ["Ge", 0.0, 0.75, 0.1805], ["Ge", 0.25, 0.5, 0.1805], ["Ge", 0.5, 0.25, 0.1805], ["Ge", 0.75, 0.0, 0.1805], ["Ge", 0.5, 0.75, 0.1805], ["Ge", 0.75, 0.5, 0.1805], ["Ge", 0.125, 0.125, 0.1354], ["Ge", 0.375, 0.375, 0.1354], ["Ge", 0.125, 0.625, 0.1354], ["Ge", 0.375, 0.875, 0.1354], ["Ge", 0.625, 0.125, 0.1354], ["Ge", 0.875, 0.375, 0.1354], ["Ge", 0.625, 0.625, 0.1354], ["Ge", 0.875, 0.875, 0.1354], ["Ge", 0.9937, 0.0027, 0.09], ["Ge", 0.2528, 0.2528, 0.0904], ["Ge", 0.9938, 0.5019, 0.0906], ["Ge", 0.2519, 0.7524, 0.0892], ["Ge", 0.4923, 0.0039, 0.0887], ["Ge", 0.7504, 0.2503, 0.0891], ["Ge", 0.4941, 0.5027, 0.0882], ["Ge", 0.7472, 0.7528, 0.0901], ["Ge", 0.1205, 0.3746, 0.0488], ["Ge", 0.3707, 0.1336, 0.0408], ["Ge", 0.1269, 0.885, 0.0471], ["Ge", 0.3669, 0.6254, 0.0396], ["Ge", 0.6199, 0.3728, 0.0447], ["Ge", 0.8692, 0.1226, 0.0416], ["Ge", 0.618, 0.8749, 0.0457], ["Ge", 0.8722, 0.6297, 0.044], ["Ge", 0.0104, 0.2458, 0.0025], ["Ge", 0.2152, 0.0341, 0.9991], ["Ge", 0.0223, 0.7406, 0.0052], ["Ge", 0.2095, 0.516, 0.0003], ["Ge", 0.5226, 0.234, 0.9952], ["Ge", 0.7197, 0.0114, 0.9988], ["Ge", 0.5095, 0.7427, 0.9973], ["Ge", 0.7215, 0.5216, 0.0019], ["O", 0.0145, 0.0287, 0.6091], ["Al", 0.5077, 0.3016, 0.8914], ["Al", 0.7732, 0.359, 0.7849], ["Al", 0.3291, 0.8146, 0.8183], ["O", 0.619, 0.1188, 0.9811], ["O", 0.2158, 0.9348, 0.6387], ["Al", 0.8509, 0.3831, 0.9286], ["O", 0.6067, 0.7833, 0.6504], ["O", 0.5796, 0.0965, 0.6198], ["Al", 0.2793, 0.8651, 0.5945], ["O", 0.9012, 0.8315, 0.5664], ["O", 0.0067, 0.0245, 0.5211], ["Al", 0.7104, 0.5076, 0.5996], ["Al", 0.0683, 0.1733, 0.5316], ["O", 0.0732, 0.733, 0.8829], ["O", 0.51, 0.7171, 0.5289], ["O", 0.167, 0.1391, 0.6722], ["Al", 0.582, 0.552, 0.9247], ["O", 0.4235, 0.9124, 0.7024], ["Ge", 0.0207, 0.9264, 0.5669], ["O", 0.1201, 0.4031, 0.6378], ["O", 0.4257, 0.555, 0.9311], ["O", 0.2034, 0.7298, 0.8057], ["Ge", 0.5912, 0.1636, 0.6718], ["O", 0.4349, 0.7905, 0.7801], ["Al", 0.9553, 0.4381, 0.8315], ["Al", 0.3137, 0.9427, 0.9054], ["Ge", 0.3139, 0.4749, 0.9092], ["Al", 0.6009, 0.3679, 0.5372], ["Al", 0.9296, 0.9795, 0.6524], ["O", 0.4806, 0.1429, 0.7075], ["O", 0.3237, 0.5321, 0.5423], ["O", 0.7306, 0.477, 0.9469], ["O", 0.4533, 0.9893, 0.8906], ["O", 0.5292, 0.9724, 0.5042], ["O", 0.5799, 0.4428, 0.8814], ["Al", 0.6537, 0.6566, 0.6829], ["O", 0.0896, 0.35, 0.8272], ["O", 0.7289, 0.1066, 0.5519], ["O", 0.4967, 0.5775, 0.7982], ["Ge", 0.0623, 0.8882, 0.8685], ["O", 0.7884, 0.2618, 0.7447], ["O", 0.5931, 0.6662, 0.8829], ["O", 0.1298, 0.437, 0.542], ["Al", 0.7137, 0.7607, 0.8548], ["O", 0.0056, 0.5883, 0.8313], ["Al", 0.4872, 0.9223, 0.7534], ["O", 0.8004, 0.8467, 0.8188], ["Al", 0.5334, 0.6868, 0.7565], ["Al", 0.3127, 0.3941, 0.7325], ["O", 0.3722, 0.9285, 0.5599], ["Al", 0.5024, 0.8209, 0.8938], ["O", 0.5227, 0.2274, 0.5484], ["O", 0.111, 0.1405, 0.9787], ["O", 0.9522, 0.0811, 0.6933], ["Al", 0.1502, 0.8534, 0.6814], ["O", 0.134, 0.9427, 0.7269], ["Al", 0.9398, 0.635, 0.8814], ["O", 0.254, 0.9377, 0.7972], ["O", 0.828, 0.0073, 0.7643], ["O", 0.4926, 0.3022, 0.947], ["O", 0.6245, 0.8425, 0.7501], ["O", 0.0102, 0.6259, 0.5336], ["O", 0.3492, 0.1289, 0.6305], ["O", 0.0684, 0.7355, 0.7378], ["O", 0.5205, 0.4584, 0.4966], ["O", 0.3144, 0.3086, 0.496], ["O", 0.9243, 0.9378, 0.8861], ["O", 0.7294, 0.1181, 0.6868], ["Al", 0.82, 0.1923, 0.8623], ["O", 0.6691, 0.6073, 0.7378], ["Al", 0.8693, 0.9872, 0.829], ["Al", 0.2827, 0.6382, 0.6348], ["Al", 0.067, 0.195, 0.8135], ["O", 0.8036, 0.2495, 0.9114], ["O", 0.8702, 0.4806, 0.7787], ["Al", 0.6563, 0.7471, 0.5445], ["Al", 0.5938, 0.1102, 0.5179], ["O", 0.372, 0.7574, 0.6218], ["O", 0.4894, 0.6704, 0.7015], ["O", 0.3536, 0.8009, 0.8734], ["O", 0.1153, 0.1756, 0.4781], ["Al", 0.4695, 0.5675, 0.5352], ["O", 0.7488, 0.9332, 0.9523], ["Al", 0.8008, 0.2502, 0.5488], ["Al", 0.1722, 0.6057, 0.5357], ["O", 0.6088, 0.6223, 0.9792], ["O", 0.2063, 0.4967, 0.732], ["O", 0.2217, 0.4377, 0.9512], ["Al", 0.932, 0.7233, 0.696], ["Al", 0.2535, 0.3395, 0.8326], ["Al", 0.6055, 0.542, 0.8386], ["O", 0.2353, 0.5235, 0.863], ["Ge", 0.8434, 0.1293, 0.7293], ["O", 0.725, 0.3591, 0.5775], ["O", 0.0228, 0.9027, 0.8138], ["O", 0.7628, 0.7263, 0.5036], ["O", 0.3634, 0.5044, 0.646], ["Al", 0.9754, 0.4538, 0.5418], ["O", 0.9703, 0.8108, 0.9604], ["Al", 0.1111, 0.0986, 0.7218], ["Al", 0.8596, 0.8578, 0.9282], ["O", 0.8237, 0.7298, 0.8959], ["Al", 0.5072, 0.4461, 0.6673], ["O", 0.6162, 0.1366, 0.4634], ["O", 0.1503, 0.5928, 0.4712], ["Al", 0.3153, 0.08, 0.7919], ["Al", 0.7948, 0.6121, 0.7708], ["Al", 0.496, 0.4328, 0.7771], ["Al", 0.5676, 0.0409, 0.852], ["Al", 0.0378, 0.5316, 0.6252], ["Ge", 0.2659, 0.3761, 0.6375], ["Al", 0.7408, 0.7914, 0.6208], ["O", 0.2821, 0.9562, 0.9589], ["O", 0.7199, 0.3024, 0.5027], ["O", 0.3381, 0.3277, 0.5904], ["O", 0.6157, 0.6278, 0.4503], ["O", 0.7244, 0.6606, 0.5847], ["O", 0.2212, 0.7092, 0.6798], ["O", 0.2277, 0.1818, 0.8228], ["Al", 0.1478, 0.6378, 0.8438], ["Al", 0.3293, 0.1453, 0.6885], ["Al", 0.7698, 0.8629, 0.7649], ["O", 0.1459, 0.8444, 0.566], ["O", 0.9142, 0.4921, 0.5939], ["Al", 0.1893, 0.0898, 0.6203], ["O", 0.6325, 0.4062, 0.7991], ["Al", 0.126, 0.8506, 0.7741], ["O", 0.6091, 0.8759, 0.8585], ["O", 0.7282, 0.6302, 0.8216], ["O", 0.3841, 0.8604, 0.4613], ["Al", 0.4622, 0.7982, 0.6688], ["O", 0.5441, 0.1921, 0.8583], ["O", 0.3086, 0.3081, 0.6854], ["O", 0.2691, 0.1312, 0.7414], ["O", 0.95, 0.2711, 0.5446], ["O", 0.3519, 0.3451, 0.8789], ["O", 0.3513, 0.3704, 0.7876], ["O", 0.0126, 0.594, 0.6771], ["O", 0.9956, 0.8449, 0.6673], ["O", 0.9155, 0.4822, 0.8898], ["O", 0.1635, 0.6122, 0.6002], ["O", 0.0264, 0.1684, 0.7608], ["O", 0.4872, 0.8065, 0.9485], ["Al", 0.4563, 0.2083, 0.6012], ["O", 0.6392, 0.5197, 0.6525], ["O", 0.1713, 0.1573, 0.5709], ["O", 0.4692, 0.4292, 0.7222], ["Al", 0.6925, 0.0108, 0.5958], ["O", 0.954, 0.1225, 0.8413], ["O", 0.8014, 0.7045, 0.6647], ["Al", 0.1344, 0.6151, 0.7136], ["O", 0.1143, 0.63, 0.9826], ["O", 0.6616, 0.874, 0.5744], ["O", 0.7915, 0.9449, 0.6322], ["Al", 0.2731, 0.3826, 0.5413], ["O", 0.736, 0.0696, 0.8451], ["O", 0.847, 0.3207, 0.8311], ["O", 0.9295, 0.4492, 0.4878], ["O", 0.9463, 0.3565, 0.9712], ["O", 0.8507, 0.7406, 0.7454], ["Al", 0.9156, 0.7404, 0.5212], ["O", 0.533, 0.3002, 0.6445], ["O", 0.1786, 0.9723, 0.8819], ["O", 0.5648, 0.4949, 0.5705], ["O", 0.4689, 0.0301, 0.7954], ["O", 0.9544, 0.8289, 0.4774], ["Al", 0.4078, 0.8425, 0.5173], ["O", 0.2729, 0.7333, 0.5113]]}, "definitions": "The barrier for holes is the channel's valence edge less the insulator's, and that for electrons is the insulator's conduction edge less the channel's. By our own rule, the glass's valence edge passes over one filled level for every 20 anions, which in oxides usually puts it 0.2 to 0.7 eV under the highest, and with nitrogen can put it further. Its conduction edge passes over up to as many empty levels that are spread over fewer than ten atoms.", "run_times": ["r²SCAN and HSE06 on the channel's crystal in our DFT code (8 atoms): 44 s on 16 vCPUs (Intel Xeon).", "melt, quench and vibrations of the glass with PET-MAD, 6 runs (125 atoms): 2,701 to 3,593 s each on 4 vCPUs (AMD EPYC).", "r²SCAN relaxation of the glass in our DFT code, 6 runs (125 atoms): 142 to 636 s each on 16 vCPUs (AMD EPYC, Intel Xeon).", "levels of the glass in our DFT code, once with HSE06 and twice with dielectric-dependent PBE0, 6 runs (125 atoms): 190 to 408 s each on 16 vCPUs (AMD EPYC, Intel Xeon).", "melt and quench of the insulator on the channel with PET-MAD, 10 runs (257 atoms): 983 to 1,612 s each on 16 vCPUs (AMD EPYC).", "r²SCAN relaxation of the stack in our DFT code, 10 runs (257 atoms): 194 to 451 s each on 16 vCPUs (AMD EPYC, Intel Xeon)."]}